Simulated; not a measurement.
{"formula": "NbFe2", "space_group": "P6_3/mmc", "property": "relaxed structure and ground state", "method": {"name": "r²SCAN", "program": "VASP 6.6.1", "in_general": "The crystal is relaxed with density functional theory in VASP, a plane-wave PAW code, using r²SCAN, a meta-GGA functional, with spin. DFT starts from a learned potential's guess (PET-MAD or PET-OMat) where that lies near the starting structure, and from the starting structure too where the guess goes far. A few collinear magnetic orders are tried wherever a moment survives, and the relaxation keeps the starting symmetry unless such an order lowers it. All this is at 0 K, for perfectly ordered crystals, without zero-point energy, spin–orbit coupling, a Hubbard U or long-range dispersion forces. VASP gives the energies, forces and stresses, and our own optimiser moves the atoms and the cell, with the stress corrected for the finite cutoff.", "caveats": ["In our tests r²SCAN made most magnetic metals' net moments too large, a few by over half. A weak moment can be several times too large, and even a large one may not be real.", "r²SCAN puts the magnetic metals Cr, Fe and Co too low in energy beside many of their compounds, so one that has been made can seem unstable, most of all where that element is among its competing phases. In our tests, the formation energies of CoSb, Co₂P, Zr₂Co, HfCo₂, FeGe, FeSi and Cr₃Si lay about 0.1 to 0.2 eV per atom above measured ones, but those of Pt's alloys with Cr or Fe (CrPt₃, FePt, FePt₃ and Fe₃Pt) lay about as far below."]}, "notes": ["r²SCAN puts the magnetic metals Cr, Fe and Co too low in energy beside many of their compounds, so one that has been made can seem unstable, most of all where that element is among its competing phases. In our tests, the formation energies of CoSb, Co₂P, Zr₂Co, HfCo₂, FeGe, FeSi and Cr₃Si lay about 0.1 to 0.2 eV per atom above measured ones, but those of Pt's alloys with Cr or Fe (CrPt₃, FePt, FePt₃ and Fe₃Pt) lay about as far below.", "In our tests r²SCAN made most magnetic metals' net moments too large, a few by over half. A weak moment can be several times too large, and even a large one may not be real."], "caution": "Some of these results are doubtful; see the notes after them.", "structure": {"cell": {"a": 4.884, "c": 7.947}, "sites": [["Nb", "4f", "1/3", "2/3", 0.0571], ["Fe", "2a", 0, 0, 0], ["Fe", "6h", 0.8311, 0.6622, 0.25]], "relaxed_in": "r²SCAN", "starting_structure": "a calculated one from the Materials Project", "before_relaxation": {"space_group": "P6_3/mmc", "cell": {"a": 4.777, "c": 8.078}, "sites": [["Nb", "4f", "1/3", "2/3", 0.0669], ["Fe", "2a", 0, 0, 0], ["Fe", "6h", 0.8297, 0.6594, 0.25]]}}, "values": {"volume_Å3_per_atom": 13.68, "density_g_per_cm3": 8.28, "formation_energy_eV_per_atom": -0.029, "cohesive_energy_eV_per_atom": 5.27, "band_gap_eV": 0.0, "magnetic_order": "ferromagnetic", "net_spin_moment_μB_per_formula_unit": 4.44, "largest_atomic_spin_moment_μB": 2.6}, "notes_on_the_results": {"notes": ["Relaxed NbFe₂: space group P6_3/mmc, 12 atoms in the primitive cell, 13.68 Å³ per atom, 8.28 g/cm³", "Neighbours: Nb has 12 Fe (3 at 2.81, 3 at 2.86 and 6 at 2.88 Å) and 4 Nb (3 at 2.96 and 1 at 3.07 Å). Fe1 has 6 Fe at 2.45 Å and 6 Nb at 2.86 Å [icosahedron]. Fe2 has 6 Fe (2 at 2.41, 2 at 2.45 and 2 at 2.47 Å) and 6 Nb (2 at 2.81 and 4 at 2.88 Å) [icosahedron].", "Formation energy: −0.029 eV per atom, from bcc Nb (space group Im-3m) and ferromagnetic bcc Fe (space group Im-3m).", "Cohesive energy: 5.27 eV per atom, from free atoms. The elements' own are Nb 6.40, Fe 4.66. These all leave out spin–orbit coupling, which usually lowers a free atom's energy more than a bound one's, and so would probably lower the crystal's cohesive energy by up to about 0.07 eV per atom.", "Magnetism: ferromagnetic, with a net moment of 4.44 μB per formula unit (μ₀M = 1.262 T). The moments within atomic spheres, whose radii are about 0.4 of each atom's shortest bond and so grow with it, are Nb −0.28, Fe1 2.60, Fe2 2.54 μB. The opposed moments on Nb are too small to count in the order's name, and over 0.5 μB they would make it ferrimagnetic.", "This is the lowest state found from 11 collinear starts (one more did not converge). On the structure relaxed from parallel spins, rougher runs with fewer k-points give the states these energies in meV per Fe, by the share of pairs that are opposed: parallel, 0; none of Fe2–Fe2 at 2.41 Å, half of Fe1–Fe2 at 2.45 Å and none of Fe1–Fe1 at 3.97 Å, +25; 2/3 of Fe2–Fe2 at 2.41 Å, none of Fe1–Fe2 at 2.45 Å and none of Fe1–Fe1 at 3.97 Å, +33. With each relaxed and with the full k-points, the best other state lies 18.1 meV per Fe higher. The list leaves out further states, from +37 up.", "By our own fit to the orders' energies, the couplings compete. So a non-collinear order, which this search leaves out, may be lower.", "Band gap (r²SCAN): none, so it is a metal. The density of states at the Fermi level, averaged over about 0.1 eV, is 0.88 per eV per atom. Its spin polarisation is 45%, in favour of the majority spin."], "on_the_method": {"caveats": ["By our own fit to the orders' energies, the couplings compete. So a non-collinear order, which this search leaves out, may be lower."]}}, "run_times": {"this_calculation": ["VASP, r²SCAN single point, 7 runs (12 atoms, light settings): from 5.4 min (48 k-points, spin-polarised) to 72 min (196 k-points, spin-polarised) on 4 vCPUs (Intel Xeon), summing to 2.7 h.", "VASP, r²SCAN single point, 8 runs (spin-polarised): from 9.5 min (12 atoms, 320 k-points) to 3.1 h (24 atoms, 96 k-points, light settings) on 16 vCPUs, summing to 11 h.", "The learned potential PET-OMat, finite-difference Hessian to precondition DFT's relaxation, 3 runs: from 8 s (12 atoms) to 11 s (24 atoms) on 4 vCPUs (AMD EPYC), summing to 29 s.", "VASP, r²SCAN relaxation, 2 runs (12 atoms, spin-polarised): 41 min (196 k-points, 5 steps) and 4.6 h (144 k-points, 8 steps) on 16 vCPUs.", "VASP, r²SCAN relaxation (24 atoms, 60 k-points, spin-polarised, 7 steps): 4.9 h on 32 vCPUs (AMD EPYC).", "VASP, r²SCAN single point, unfinished (24 atoms, 96 k-points, spin-polarised, light settings): 6.0 h on 16 vCPUs (Intel Xeon).", "VASP, r²SCAN single point with band energies (12 atoms, 320 k-points, bands at 88 k-points, spin-polarised): 30 min on 16 vCPUs (AMD EPYC).", "Together these used 536 vCPU-hours."]}}